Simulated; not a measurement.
{"fragment": "NO", "formula": "NO", "face": "D0₂₃-ZrAl₃(110)", "about": "Part of a network of reactions for the thermal atomic layer deposition of ZrAl3 on itself. The slab was cut from the crystal at rev-vdW-DF2's lattice (a = 4.007, c = 17.296 Å), and is 8.6 Å thick, with its lowest 57% of atoms held and Al outermost. In rev-vdW-DF2 it had the lowest surface energy of 26 endings of 5 low-index faces that aren't polar, each in its smallest cell, at chemical potentials midway between those of the film's equilibria with its two neighbouring solids. In rev-vdW-DF2's tests of this slab with Cl, CO and an adatom, a finer k-mesh than the energies' moved an energy of adsorption by up to 0.03 eV (1.9%), a wider cell (where the site was the same) by 0.01 eV (0.7%), and more held layers by 0.05 eV (3.6%), where the percentages are of those energies' mean size. The film is taken to be this form of the crystal, though it may grow in another, or be amorphous.", "method": "Plane-wave PAW DFT. rev-vdW-DF2 made the structures and vibrations, from starts that learned potentials proposed, and r²SCAN+rVV10, optB88-vdW and RPBE are single points on those structures. optB88-vdW is close kin to rev-vdW-DF2, so their agreement shows little, and RPBE has no dispersion, so it binds large fragments too weakly. A star marks what is adsorbed. Each fragment is alone in its cell on a clean face, where a film that grows is crowded and rough. Energies are electronic, with no zero-point energy unless they say so. The slab is Al66Zr18, with its lowest 48 atoms held, in a cell of 1.47 nm² by 22.5 Å, with a dipole correction. Its k-mesh is 2×2 shifted for structures and 3×3 shifted for energies, which are extrapolated from a Gaussian smearing of 0.2 eV. Each energy had a search for lower electronic states. rev-vdW-DF2's also tested for a magnet, and the other methods have spin only where it found one. Free molecules and solids were relaxed in rev-vdW-DF2 too, in cells and meshes of their own, and each method has one cutoff for them and the slab. Atoms count as bonded within 1.22 times the sum of their covalent radii plus 0.1 Å, and hollows of different stacking aren't told apart. Wavenumbers are with the slab held still, so by the reduced mass the stretch of a bond to one of its atoms is too low, by up to about half where that atom is much the lighter.", "search": "The learned potential PET-MAD relaxed 40 starts, which were made by docking it at random sites. It then tried 16 changes to the lowest. Another learned potential relaxed 48 more starts. DFT relaxed 5 of the proposed structures.", "known_errors": ["Against 9 binding energies of H, O and small molecules on Ru, Rh and Ir, derived from measurements, the mean absolute error was 0.33 eV (29% of the mean size) in rev-vdW-DF2, 0.49 (43%) in r²SCAN+rVV10, 0.33 (29%) in optB88-vdW and 0.29 (25%) in RPBE. In rev-vdW-DF2, all of them were too strong. RPBE's error is mostly that of NH₃ and two alkanes, which it binds too weakly or not at all. In rev-vdW-DF2, 7 differences between them of over 0.2 eV (0.61 on average) were 25% off, and 100% had the right sign. So rev-vdW-DF2 missed our pass mark (0.2 eV and 25%, with differences under 50% off and 85% right in sign). Trends between faces are barely tested. No measured case had a halogen, a precursor or a large ligand, or was on Mo or a compound.", "A random 75 early fragments were searched again, about three times as hard and from another seed. In rev-vdW-DF2 that found a state over 0.1 eV lower (3% of a mean formation energy) in 6 of them, by at most 0.8 eV. The larger ones among them had had about 50 to 65 starts on PET-MAD, where later ones have 112."], "first_starts_that_became_something_else_on_PET-MAD": {"N* + O*": 9}, "adsorption_energy_eV": {"reaction": "NO(g) → NO*", "unpaired_electrons_in_the_gas": 1, "rev-vdW-DF2": -3.22, "r²SCAN+rVV10": -3.19, "optB88-vdW": -3.31, "RPBE": -2.23, "range": "1.08 eV, 36% of their mean size (0.12 eV without RPBE)", "signs": "agree"}, "formation_energy_eV": {"reaction": "NH3(g) + H2O(g) → NO* + 2.5 H2(g)", "rev-vdW-DF2": 0.99, "r²SCAN+rVV10": 1.27, "optB88-vdW": 0.79, "RPBE": 1.86, "range": "1.07 eV, 87% of their mean size (0.48 eV without RPBE)", "signs": "agree"}, "desorption": {"about": "Whole, by detailed balance with an ideal gas, assuming that every collision sticks with no barrier, on 15 sites a nm². It may react sooner. The adsorbate's atoms vibrate harmonically on a rigid slab, with imaginary modes and those under 50 cm⁻¹ raised to that, which understates the entropy of what is loosely bound.", "°C": [200, 300, 400], "rev-vdW-DF2_zero_point_change_on_adsorbing_eV": 0.06, "free_energy_of_adsorption_at_10_Pa_eV": {"rev-vdW-DF2": [-1.95, -1.68, -1.42], "r²SCAN+rVV10": [-1.91, -1.65, -1.38], "optB88-vdW": [-2.03, -1.77, -1.5], "RPBE": [-0.95, -0.69, -0.43]}, "log10_rate_constant_per_s": {"rev-vdW-DF2": [-16.6, -10.7, -6.6], "r²SCAN+rVV10": [-16.2, -10.3, -6.3], "optB88-vdW": [-17.4, -11.4, -7.2], "RPBE": [-6.0, -2.0, 0.9], "range": [11.4, 9.4, 8.1], "range_without_RPBE": [1.2, 1.1, 0.9]}}, "in_rev-vdW-DF2": {"bonded": "N to 2 Al and 1 Zr; O to 1 Al and 1 Zr", "bonds_to_the_slab_Å": {"N1–Al(s)": [1.89, 1.91], "N1–Zr(s)": [2.27], "O2–Al(s)": [1.89], "O2–Zr(s)": [2.22]}, "own_bonds_Å": {"N1–O2": 1.47}, "bader_charge_e": -2.33, "bader_charges_e": {"N1": -1.35, "O2": -0.98}, "work_function_eV": {"clean": 4.21, "with_it": 4.23}, "d_band_centre_of_the_bonded_atoms_when_clean_eV": 1.24, "largest_move_of_a_slab_atom_Å": 0.25, "wavenumbers_cm-1": "280 337 354 424 614 762", "poses_and_their_eV_above_it_on_the_structures_mesh": [["N to 2 Al and 1 Zr; O to 1 Al and 1 Zr", 0.0], ["N to 2 Al and 1 Zr; O to 1 Al and 1 Zr", 0.24], ["N to 2 Al and 1 Zr; O to 1 Al", 0.51]], "structure_Å": "N1 0.00 0.00 0.00; O2 -1.34 0.11 0.59; Zr(s) -1.58 -0.84 -1.40; Al(s) 0.50 1.34 -1.26; Al(s) 1.03 -1.58 -0.13; Al(s) -2.14 1.76 0.13"}, "doubts": ["Some of these results are doubtful; see the notes after them."], "notes_on_the_results": {"doubts": ["In DFT 2 of its 5 starts didn't stay whole, and the lowest of those became N* + O*, so this minimum may be a high and short-lived one, whose energy is no guide to how strongly the face binds it."]}, "run_times": ["a search for a fragment's poses with the learned potential PET-MAD (86 atoms): 162 s on 16 vCPUs (Intel Xeon).", "relaxations with a learned potential, and not DFT (86 atoms): 8 s on one shared H100.", "rev-vdW-DF2 relaxation of a slab, 6 runs (84 to 86 atoms): 34 to 227 s each on 16 vCPUs (AMD EPYC, Intel Xeon).", "rev-vdW-DF2 single point on a slab, with a search for lower electronic states, 3 runs (84 to 86 atoms): 20 to 526 s each on 16 vCPUs (AMD EPYC, Intel Xeon).", "r²SCAN+rVV10 single point on a slab, with a search for lower electronic states, 2 runs (84 to 86 atoms): 74 to 90 s each on 16 vCPUs (AMD EPYC).", "optB88-vdW single point on a slab, with a search for lower electronic states, 2 runs (84 to 86 atoms): 46 to 95 s each on 16 vCPUs (AMD EPYC, Intel Xeon).", "RPBE single point on a slab, with a search for lower electronic states, 2 runs (84 to 86 atoms): 25 to 26 s each on 16 vCPUs (AMD EPYC).", "rev-vdW-DF2 force constants of an adsorbate by finite differences in the DFT code (86 atoms): 132 s on 16 vCPUs (AMD EPYC)."]}